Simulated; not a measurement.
{"formula": "Ba2AuZn3In4", "space_group": "P-4m2", "property": "electric field gradients and quadrupole couplings", "method": {"name": "r²SCAN", "program": "dft", "known_error": "These runs use's own PAW data, which differ from the ground state's."}, "notes": ["The gradients are for atoms at rest. Vzz is the tensor's principal value of largest size. A coupling is the size of eQVzz/h, for the isotope's tabulated quadrupole moment Q (Stone, IAEA, INDC(NDS)-0833, 2021). A site's number counts its element's sites in the structure's order.", "Spin–orbit coupling is left out, which can move the gradients at and beside Au and In. In our tests it moved some heavy elements' by next to nothing, and Bi's in Bi₂Se₃ by over half."], "caution": "Some of these results are doubtful; see the notes after them.", "values": {"sites": {"Ba": {"Vzz_1e21_V_per_m2": 2.0, "asymmetry": 0.5, "isotope": "137Ba", "quadrupole_coupling_size_MHz": 11.4, "highest_NQR_line_MHz": 5.94}, "Au": {"Vzz_1e21_V_per_m2": 1.31, "asymmetry": 0.0, "Vzz_axis": "along c", "isotope": "197Au", "quadrupole_coupling_size_MHz": 17.3, "highest_NQR_line_MHz": 8.64}, "Zn1": {"Vzz_1e21_V_per_m2": -1.96, "asymmetry": 0.0, "isotope": "67Zn", "quadrupole_coupling_size_MHz": 5.77, "highest_NQR_line_MHz": 1.73}, "Zn2": {"Vzz_1e21_V_per_m2": -0.23, "asymmetry": 0.11, "isotope": "67Zn", "quadrupole_coupling_size_MHz": 0.675, "highest_NQR_line_MHz": 0.202}, "In1": {"Vzz_1e21_V_per_m2": -8.69, "asymmetry": 0.0, "isotope": "115In", "quadrupole_coupling_size_MHz": 162, "highest_NQR_line_MHz": 27.0}, "In2": {"Vzz_1e21_V_per_m2": -7.57, "asymmetry": 0.0, "isotope": "115In", "quadrupole_coupling_size_MHz": 141, "highest_NQR_line_MHz": 23.6}, "In3": {"Vzz_1e21_V_per_m2": -1.4, "asymmetry": 0.11, "isotope": "115In", "quadrupole_coupling_size_MHz": 26.0, "highest_NQR_line_MHz": 4.34}}}, "structure": {"cell": {"a": 4.767, "c": 11.345}, "sites": [["Ba", "2g", 0, 0.5, 0.2431], ["Au", "1a", 0, 0, 0], ["Zn", "1b", 0.5, 0.5, 0], ["Zn", "2g", 0, 0.5, 0.6341], ["In", "1c", 0.5, 0.5, 0.5], ["In", "1d", 0, 0, 0.5], ["In", "2g", 0, 0.5, 0.8756]], "relaxed_in": "r²SCAN", "starting_structure": "a calculated one from the Alexandria database"}, "ground_state": {"method": "r²SCAN", "program": "dft", "energy_above_hull_meV_per_atom": 62, "magnetic_order": "none"}, "notes_on_the_results": {"notes": ["At Au, a coarser mesh of k-points changes the gradient by 19%.", "By Löwdin's projections in the DFT code, Au's d orbitals hold 9.67 electrons, and dxy + dx²−y² − (dxz + dyz)/2 − dz² is +0.01, with z along the axis of Vzz. These counts move charge from anions to cations, so they compare only between sites with like neighbours, and to about 0.03 electron. A positive imbalance makes Vzz more positive, but uneven p orbitals, which aren't counted, often outweigh it.", "The gradient at Au is less sure than the known error says. Those of linear gold(I) were 11 to 38% too small, and those of square-planar gold(III) up to 1.9 mm/s off, most of all where the measured one is near zero.", "At Ba, Zn1, Zn2, In1, In2 and In3, a coarser mesh of k-points may change the gradient by up to a quarter, or by 0.04 × 10²¹ V/m² where it is small."]}, "run_times": {"this_property": ["r²SCAN single point with electric field gradients (10 atoms, 1,440 k-points): 3.1 min on 4 vCPUs (Intel Xeon).", "r²SCAN single point with electric field gradients on a coarser k-mesh as a check (10 atoms, 726 k-points): 44 s on 4 vCPUs (Intel Xeon).", "r²SCAN single point (10 atoms, 384 k-points): 43 s on 4 vCPUs (AMD EPYC).", "Together these used 18 vCPU-minutes."]}}